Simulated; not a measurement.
{"formula": "EuNi9Ge4", "space_group": "I4/mcm", "property": "magnetic ground state among collinear orders", "method": {"name": "r²SCAN", "program": "dft", "known_error": "On compounds whose moments are Eu's in our tests, it told rightly whether a magnet has a net moment or is an antiferromagnet in 40 of 65, gave a net moment to 25 of the 51 antiferromagnets, and gave moments to all 6 that have no magnetic order. Its competing phases and elements may have used any of our builds. Put on one zero, their energies agreed within 0.13 meV per atom in nine of ten, but about one magnetic run in fifty ended in another state."}, "notes": ["The moments are spins alone, and a site's is that within a sphere whose radius is about 0.4 of its atom's shortest bond.", "A label such as Ni3 counts that element's sites, in the structure's order.", "r²SCAN puts Eu's filled 4f levels too high, which narrows the gap of a compound of divalent Eu or closes it, and its volume can be 5% too small. It also binds trivalent Eu too weakly, by about 0.6 eV for each Eu atom beyond its usual error, in our test against measurement.", "r²SCAN can choose the wrong magnetic order in a metal."], "caution": "Some of these results are doubtful; see the notes after them.", "structure": {"cell": {"a": 7.891, "c": 11.669}, "sites": [["Eu", "4a", 0, 0, 0.25], ["Ni", "4d", 0, 0.5, 0], ["Ni", "16k", 0.0675, 0.2044, 0], ["Ni", "16l", 0.1233, 0.6233, 0.3192], ["Ge", "16l", 0.1741, 0.6741, 0.1221]], "relaxed_in": "r²SCAN", "starting_structure": "a calculated one from the Materials Project"}, "values": {"magnetic_order": "antiferromagnetic", "kind_of_order_is_decided_in_this_method": true, "net_moment_μB_per_formula_unit": 0.0, "site_moments_μB": {"Eu": [6.72, -6.72], "Ni3": [0.05, -0.05]}, "list_of_orders": [{"order": "the ground state's order (spins opposed in none of the Eu–Eu pairs at 5.58 Å and all at 5.84 Å)", "energy_meV_per_magnetic_atom": -5.8}, {"order": "spins opposed in all of the Eu–Eu pairs at 5.58 Å and none at 5.84 Å", "energy_meV_per_magnetic_atom": -2.9}, {"order": "spins opposed in half of the Eu–Eu pairs at 5.58 Å and half at 5.84 Å", "energy_meV_per_magnetic_atom": -2.0}, {"order": "spins opposed in half of the Eu–Eu pairs at 5.58 Å and all at 5.84 Å", "energy_meV_per_magnetic_atom": -1.8}, {"order": "parallel spins", "energy_meV_per_magnetic_atom": 0}]}, "ground_state": {"method": "r²SCAN", "program": "dft", "energy_above_hull_meV_per_atom": 7}, "notes_on_the_results": {"notes": ["By their coarse meshes of k-points, the list's energies can be several meV off.", "Spins are parallel out to 5.58 Å, and opposed in all of the Eu–Eu pairs at 5.83 Å and in none at 7.89 Å. The spins form alternating (001) layers, 5.8 Å apart.", "This is the lowest state found from seven collinear starts. The list's distances and energies, per Eu, are from rougher runs with fewer k-points, on the structure relaxed from parallel spins. With the two compared states relaxed and with the full k-points, this state lies 4.9 meV per Eu below parallel spins. The list leaves out further states, from −0.8 up."]}}